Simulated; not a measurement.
{"formula": "VCuZn6", "space_group": "Amm2", "property": "Bader charges", "method": {"name": "r²SCAN, with Bader's analysis of the density", "program": "our DFT code", "known_error": "In our tests on over 100 crystals, our DFT code's and VASP's mean charges of an element differed by 0.01 e in the median, and by about 0.3 e at most, in perchlorates, where our DFT code's match a calculation with all the electrons."}, "notes": ["Sites are numbered by element in the order of the structure's list, and are given only where an element's atoms differ by 0.05 e or more.", "A Bader charge is not an oxidation state: in a salt it's usually smaller, and in an alloy it also counts how the atoms share the space.", "Our own script averages the atoms' charges, and gives any maximum of the density on a bond between two like atoms of a non-metal or metalloid to those atoms.", "Electrons between the atoms, as in an electride, count as an atom's unless the density has a maximum there.", "The remaining notes are on the crystal's structure and ground state.", "r²SCAN can give a metal moments that are too large, or that the real one lacks, and can choose the wrong order."], "structure": {"cell": {"a": 4.178, "b": 5.868, "c": 9}, "sites": [["V", "2a", 0, 0, 0], ["Cu", "2b", 0.5, 0, 0.2713], ["Zn", "2a", 0, 0, 0.4617], ["Zn", "2b", 0.5, 0, 0.812], ["Zn", "4d", 0, 0.231, 0.7335], ["Zn", "4e", 0.5, 0.228, 0.5431]], "relaxed_in": "r²SCAN", "starting_structure": "a calculated one from the Alexandria database"}, "values": {"mean_charges_e": {"V": 0.83, "Cu": -0.1, "Zn": -0.12}, "charges_of_unlike_sites_e": {"Zn1": -0.08, "Zn2": -0.14, "Zn3": -0.13, "Zn4": -0.13}, "mean_basin_volumes_Å3": {"V": 11.9, "Cu": 13.6, "Zn": 14.1}}, "ground_state": {"method": "r²SCAN", "program": "our DFT code", "energy_above_hull_meV_per_atom": 68, "magnetic_order": "antiferromagnetic"}, "run_times": {"this_property": ["Our DFT code, r²SCAN single point with Bader charges (16 atoms, 384 k-points, spin-polarised): 1.8 min on 16 vCPUs (Intel Xeon)."]}}